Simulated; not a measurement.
{"stack_from_the_bottom_up": "NbSi2(0001) | about 7.5 O atoms per nm² | NbSi2(0001)", "subject": "The electrical resistance and the adhesion of a join that holds foreign atoms, such as an etch, a precursor or the air leaves, as at the floor of a via in a chip's wiring.", "series": ["Conductors on both sides of about 7.5 O atoms per nm² (what changes is the conductor)", "O between two crystals of NbSi2(0001) (what changes is its amount)", "About 7.5 foreign atoms per nm² between two crystals of NbSi2(0001) (what changes is their element)"], "method": {"structure": "Plane-wave PAW r²SCAN in our DFT code, at 0 K, with a smooth cutoff centred on 540 eV and no spin–orbit coupling. The slab has 91 atoms and 60 Å², with vacuum beyond it and a dipole correction. Its crystals share one plane lattice, at which each bulk was relaxed along the normal. Each lead's outer planes keep that bulk's spacing, and the upper ones move as one block. The rest was relaxed with 12 k-points in the plane and 0.2 eV of Gaussian smearing, without spin.", "search": "The learned potentials PET-MAD-XS and PET-MAD proposed forms, in 1,845 relaxations and short anneals. Those varied each crystal's translation and twin, the foreign atoms' places, those of a compound's unlike atoms, and the number of each lead's atoms at its face (by whole formula units), which come from or go to its bulk. 2 of 4 independent searches ended within 0.01 J/m² of PET-MAD's lowest. r²SCAN relaxed 12 forms, and the lowest that kept both leads' crystals whole is given. The faces, their orientation and the repeat were chosen, and the foreign atoms were kept at the join and from forming a gas's molecules, so their loss wasn't tried.", "resistance": "Landauer transmission at zero bias between two semi-infinite perfect crystals, from plane-wave PAW DFT in our DFT code, in r²SCAN, PBEsol and LAK (the meta-GGA of Lebeda, Aschebrock and Kümmel), all on one structure. The junction's potential comes from a slab of 253 atoms, with about 15 Å or more of each crystal, k-points that span 38 Å or more, a Gaussian smearing of 0.1 eV and no search for lower electronic states. Each crystal's potential comes from a bulk run of its own. The plane waves fade out smoothly around 540 eV in r²SCAN, 510 eV in PBEsol and 570 eV in LAK. The conductance per area, G, is averaged over the electrons' energies at 300 K, with the atoms at rest, and is summed over 100 inequivalent k-points in r²SCAN, on a fixed mesh of 14×14. With G₁ and G₂ the perfect crystals' ballistic conductances, the specific resistance is 1/G − (1/G₁ + 1/G₂)/2, a formula that takes the arriving electrons' directions to be randomised. 1 fΩ m² is 10⁻¹⁵ Ω m².", "adhesion": "The work of separation is the least that was found for a cut at the join, with the foreign atoms free to take any place on either face, so a fast crack may need more. The leads' atoms only relax after each such move, though that can rebuild a face. None comes from or goes to the bulk on parting, so the faces keep any vacancies of the join. The potentials relaxed 1,112 partings, and r²SCAN their best 6. Those came from two independent searches, whose works differed by 0.02 J/m² (1.0%). They tried other places for the foreign atoms only in cuts that ran among them or within about a plane of the nearest, though then from any depth, and only relaxed the other cuts. Each half keeps the stack's plane lattice, and was shaken and relaxed by r²SCAN, with no other search for reconstructions. The energies are single points with 28 k-points and 0.15 eV of smearing, extrapolated to none, each with a search for lower electronic states, which tries other magnetic orders in r²SCAN only. PBEsol and RPBE use r²SCAN's structures, scaled evenly to their own mean volume of the two leads."}, "checks_and_errors": {"resistance": "This method missed its lab check. On sharp joins of 27 pairs of elemental metals, the main method differed from the resistances measured in cold, mostly sputtered multilayers by a factor of 1.8 on average, with 16 too high, and several off by over threefold. A magnet counted by a quarter of the sum of its two spins' resistances. Without the 4 pairs that mix most in those samples the mean factor was 1.6. Where two pairs' measurements differ by over 75%, it ordered them rightly 83% of the time. Through a layer of h-BN it was many orders of magnitude under the one measurement, whose transferred sheet may not have been in clean contact. We found no usable measurement for a conducting liner, a residue or a compound's join. As a second code, SIESTA with TBtrans repeated 88 of our smaller junctions in PBEsol, on the same structures and by the same formula. Of those, 53 had a liner or residue, and 81 were drawn at random. It gave no result on 2 more. It hadn't finished 2 more. Our DFT code's whole resistance differed from SIESTA's by a median 1.9%, and by at most 17%.", "adhesion": "Works of adhesion missed our lab check, on 12 similar pairs, nearly all with Cu. Clean cells at 0 K differed from the measurements, most of which were made hot, by 99% of their size on average (10 too high).", "our_tests_of_these_stacks": "In 12 stacks, longer leads with refined k-points moved the resistance by under 4%, but by 9% through graphene. In eight, denser k-points moved the work by under 1%. The structure is far less sure. Nearly tied forms have differed twofold in resistance. In ten such joins a repeat of 1.6 to 2 times the area, with nearly the same amount, changed the resistance by a median 11% and by up to 33%. It changed the work by a median 11% and by up to 43%, except that the weakest join's doubled. Those changes include any misses of the searches. In 12 drawn at random, a search of twice the effort from another seed ended over 0.01 J/m² lower twice and higher twice, by up to 0.09 J/m² (about 4% of a typical work). ", "limits": "A join with foreign atoms is in the lowest form that was found with the conductors' faces free to rearrange, and not as a process would leave it. Leads of one conductor are aligned or twinned, so their clean join has no ordinary grain boundary and little or no resistance, whereas two conductors' has its own. The repeat is too small for wide islands. Semilocal functionals can make an oxide or a halide conduct too well."}, "layers_in_r²SCAN": {"lower NbSi2": {"crystal": "C40", "surface_cells": 3, "principal_strains_in_the_plane_percent": [0.0, 0.0], "strain_along_the_normal_percent": 0.0}, "O": {"atoms": {"O": 4}, "atoms_per_nm2": 6.7, "range_of_their_heights_A": 2.46}, "upper NbSi2": {"crystal": "C40", "surface_cells": 3, "principal_strains_in_the_plane_percent": [0.0, 0.0], "strain_along_the_normal_percent": 0.0, "least_angle_between_its_closest_rows_and_those_of_the_crystal_below_deg": 0}, "the_conductor's_atoms_at_the_join_beyond_two_perfect_faces": -3}, "resistance": {"by_method": {"r²SCAN": {"specific_resistance_fOhm_m2": 7.25, "conductance_per_fOhm_m2": 0.09856, "perfect_crystal's_ballistic_conductance_per_fOhm_m2": 0.346, "percent_of_channels_reflected": 71.5, "change_in_the_resistance_on_every_other_k_point_percent": -4.9}, "PBEsol": {"specific_resistance_fOhm_m2": 6.84, "conductance_per_fOhm_m2": 0.1037, "perfect_crystal's_ballistic_conductance_per_fOhm_m2": 0.357, "percent_of_channels_reflected": 70.9, "change_in_the_resistance_on_every_other_k_point_percent": -3.8}, "LAK": {"specific_resistance_fOhm_m2": 7.48, "conductance_per_fOhm_m2": 0.0959, "perfect_crystal's_ballistic_conductance_per_fOhm_m2": 0.339, "percent_of_channels_reflected": 71.7, "change_in_the_resistance_on_every_other_k_point_percent": -5.2}}, "range_across_methods_as_percent_of_their_mean": 8.9, "what_it_adds_to_a_via_of_10_by_10_nm_in_r²SCAN_ohm": 72.5}, "adhesion": {"the weakest cut": {"work_of_separation_J_m2": {"r²SCAN": 2.1, "PBEsol": 2.49, "RPBE": 1.6}, "O_atoms_on_each_half": {"lower": 0, "upper": 4}, "outer_layers_of_each_relaxed_half_ending_at_its_face": {"lower": "6 Si + 3 Nb / 6 Si + 3 Nb / 1 Si", "upper": "5 Si + 3 Nb / 1 O / 4 Si + 3 O + 2 Nb (over 1.1 Å)"}, "work_functions_of_the_parted_faces_in_r²SCAN_eV": {"lower half": 4.66, "upper half": 4.09}}}, "the_last_work_in_two_codes_by_r²SCAN_on_the_relaxation's_k_points_J_m2": {"VASP": 2.1, "our DFT code": 2.1}, "other_low_forms": [{"r²SCAN_energy_over_the_given_form_J_m2": 0.002, "r²SCAN_specific_resistance_fOhm_m2": 6.43}, {"r²SCAN_energy_over_the_given_form_J_m2": 0.016, "r²SCAN_specific_resistance_fOhm_m2": 4.74}], "with_copper_for_comparison": {"Cu(111) | about 7.5 O atoms per nm² | Cu(111)": {"specific_resistance_fOhm_m2": {"r²SCAN": 1.27, "PBEsol": 1.19, "LAK": 1.32}, "work_of_separation_J_m2": {"r²SCAN": 1.55, "PBEsol": 1.49, "RPBE": 0.67}}}, "bonds_and_charges_in_r²SCAN": {"O": {"its_atoms": {"O": {"atoms": 4, "mean_bader_charge_e": -1.56, "mean_hirshfeld_moment_muB": 0.0}}, "their_neighbours": {"O-O": {"shortest_A": 2.55}, "O-Si": {"shortest_A": 1.64, "within_2.12_A": {"for_each_atom": 1.5, "mean_A": 1.72}}, "O-Nb": {"shortest_A": 2.08, "within_2.53_A": {"for_each_atom": 1.5, "mean_A": 2.21}}}, "the_leads'_atoms_within_its_range_of_heights": {"Si": {"atoms": 6, "mean_bader_charge_e": 0.04, "mean_hirshfeld_moment_muB": 0.0}, "Nb": {"atoms": 2, "mean_bader_charge_e": 1.06, "mean_hirshfeld_moment_muB": 0.0}}, "the_leads'_atoms_that_it_touches_beyond_that_range": {"Si": {"atoms": 3, "mean_bader_charge_e": 0.31, "mean_hirshfeld_moment_muB": 0.0}, "Nb": {"atoms": 3, "mean_bader_charge_e": 1.16, "mean_hirshfeld_moment_muB": 0.0}}}, "the leads' deeper relaxed planes": {"lower NbSi2": {"Si": {"atoms": 11, "mean_bader_charge_e": -0.44, "mean_hirshfeld_moment_muB": 0.0}, "Nb": {"atoms": 5, "mean_bader_charge_e": 0.88, "mean_hirshfeld_moment_muB": 0.0}}, "upper NbSi2": {"Nb": {"atoms": 6, "mean_bader_charge_e": 0.91, "mean_hirshfeld_moment_muB": 0.0}, "Si": {"atoms": 12, "mean_bader_charge_e": -0.45, "mean_hirshfeld_moment_muB": 0.0}}}, "net_bader_charge_e_per_nm2": {"O": -10.5}}, "notes": ["From the bottom up, the repeat's layers of atoms around the O are 6 Si + 3 Nb / 6 Si + 3 Nb / 4 Si + 2 Nb + 2 O / 1 O + 1 Si / 5 Si + 3 Nb + 1 O / 6 Si + 3 Nb, with 2.2, 2.1, 1.3, 1.0 and 2.2 Å between their mean heights. The plane there that the fewest bonds between the leads' atoms cross has 67% as many as in the lower crystal, counting a bond as fading from 2.69 to 3.0 Å.", "On parting, 3 Si of the leads moved by over 1 Å (up to 1.4), and the work includes whatever that rebuilding gains.", "In r²SCAN and LAK: a crystal's potential in the slab strays from its bulk's by over 0.15 eV somewhere, so the slab may be too short.", "r²SCAN found moments of up to 0.3 μB in the stack, 0.3 μB in the lower half and 0.4 μB in the upper half, counting the slab's far faces. The other methods' single points lost them, so those moments may be an artefact of r²SCAN."], "structure": {"about": "The relaxed slab. Its first 18 atoms and its next 18 are perfect crystal, which the lower and the upper lead continue.", "cell_A": [[8.3041, 0.0, 0.0], [-4.1521, 7.1916, 0.0], [0.0, 0.0, 36.0]], "atoms_A": [["Si", 0.76, 3.596, 8.694], ["Si", 4.912, 1.199, 8.694], ["Si", -3.392, 5.993, 8.694], ["Si", 7.544, 1.199, 8.694], ["Si", -0.76, 5.993, 8.694], ["Si", 3.392, 3.596, 8.694], ["Nb", -2.076, 3.596, 8.694], ["Nb", 2.076, 1.199, 8.694], ["Nb", 2.076, 5.993, 8.694], ["Si", -2.734, 7.133, 6.5], ["Si", 1.418, 4.736, 6.5], ["Si", 5.57, 2.338, 6.5], ["Si", -1.418, 4.853, 6.5], ["Si", 2.734, 2.456, 6.5], ["Si", 6.886, 0.059, 6.5], ["Nb", 0.0, 2.397, 6.5], ["Nb", 4.152, 0.0, 6.5], ["Nb", 4.152, 4.794, 6.5], ["Nb", 4.127, 4.91, 24.04], ["Nb", -0.025, 2.512, 24.04], ["Nb", 4.127, 0.115, 24.04], ["Si", 1.393, 0.174, 24.04], ["Si", 1.393, 4.968, 24.04], ["Si", 5.545, 2.571, 24.04], ["Si", 6.861, 0.056, 24.04], ["Si", -1.443, 4.851, 24.04], ["Si", 2.709, 2.454, 24.04], ["Nb", -0.025, 0.115, 26.234], ["Nb", -0.025, 4.91, 26.234], ["Nb", 4.127, 2.512, 26.234], ["Si", -1.443, 2.571, 26.234], ["Si", 2.709, 0.174, 26.234], ["Si", 2.709, 4.968, 26.234], ["Si", -2.759, 4.851, 26.234], ["Si", 1.393, 2.454, 26.234], ["Si", 5.545, 0.056, 26.234], ["Si", 0.926, 3.488, 15.192], ["Si", -1.222, 4.22, 16.413], ["Si", 4.672, 6.192, 15.236], ["Si", 3.338, 3.646, 15.207], ["Nb", 2.221, 1.156, 15.273], ["Nb", 2.024, 6.054, 15.272], ["Si", -2.642, 7.049, 13.08], ["Si", 1.381, 4.735, 13.089], ["Si", 5.587, 2.443, 13.027], ["Si", -1.526, 4.565, 13.288], ["Si", 2.768, 2.449, 13.046], ["Si", 6.866, 0.126, 13.104], ["Nb", 0.048, 2.349, 12.99], ["Nb", 4.21, 0.087, 13.211], ["Nb", 4.105, 4.813, 13.018], ["Si", 6.879, 2.351, 10.867], ["Si", -1.365, 7.14, 10.905], ["Si", 2.717, 4.743, 10.873], ["Si", 1.422, 2.456, 10.855], ["Si", 5.529, 0.056, 10.903], ["Si", -2.747, 4.863, 10.86], ["Nb", 0.005, -0.001, 10.919], ["Nb", -0.034, 4.801, 10.934], ["Nb", 4.155, 2.404, 10.85], ["Nb", 4.017, 4.893, 17.53], ["Nb", 0.143, 2.407, 17.48], ["Nb", 4.229, 0.104, 17.457], ["Si", -2.6, 6.951, 17.433], ["Si", 1.475, 4.727, 17.488], ["Si", 6.896, 0.202, 17.373], ["Si", -0.514, 1.181, 15.242], ["Si", 5.671, 2.245, 17.604], ["Si", 2.81, 2.537, 17.453], ["Nb", 0.015, 0.048, 19.589], ["Nb", -0.092, 4.955, 19.543], ["Nb", 4.149, 2.475, 19.688], ["Si", -1.407, 2.636, 19.642], ["Si", 2.761, 0.217, 19.678], ["Si", 2.672, 4.971, 19.694], ["Si", 5.434, 4.802, 19.774], ["Si", 1.427, 2.394, 19.685], ["Si", 5.556, 0.05, 19.664], ["Nb", 6.218, 1.318, 21.837], ["Nb", -2.106, 6.115, 21.855], ["Nb", 2.037, 3.705, 21.854], ["Si", 3.374, 6.115, 21.847], ["Si", -0.75, 3.748, 21.833], ["Si", 3.369, 1.316, 21.874], ["Si", 0.713, 1.295, 21.842], ["Si", 0.712, 6.094, 21.826], ["Si", 4.87, 3.693, 21.883], ["O", -1.292, 5.57, 17.402], ["O", -1.348, 4.926, 14.938], ["O", 5.522, 3.584, 16.564], ["O", 4.226, 0.061, 15.296]]}, "run_times": ["r²SCAN relaxation of a bulk crystal, in our DFT code (9 atoms): 17 s on 16 vCPUs (Intel Xeon).", "r²SCAN relaxation of the bulk crystals on their common plane lattice, in our DFT code (9 atoms): 41 s on 16 vCPUs (Intel Xeon).", "search for the stack's forms with the learned potentials PET-MAD-XS and PET-MAD, 4 runs (91 to 100 atoms): 2,027 to 3,069 s each on 16 vCPUs (AMD EPYC, Intel Xeon).", "r²SCAN relaxation of the stack, in our DFT code, 12 runs (91 to 100 atoms): 162 to 1,257 s each on 16 vCPUs (AMD EPYC, Intel Xeon).", "r²SCAN single point of a strained bulk crystal, in our DFT code (9 atoms): 36 s on 16 vCPUs (AMD EPYC).", "r²SCAN single point, in our DFT code, 5 runs (37 to 91 atoms): 1,076 to 6,793 s each on 16 vCPUs (AMD EPYC, Intel Xeon).", "search for the weakest cut with the learned potentials PET-MAD-XS and PET-MAD, 2 runs (91 atoms): 294 to 318 s each on 16 vCPUs (AMD EPYC, Intel Xeon).", "r²SCAN relaxation of one of the parted halves, in our DFT code, 12 runs (37 to 54 atoms): 43 to 496 s each on 16 vCPUs (AMD EPYC, Intel Xeon, Intel Xeon 6975P-C).", "PBEsol relaxation of a bulk crystal, in our DFT code (9 atoms): 18 s on 16 vCPUs (AMD EPYC).", "PBEsol single point, in our DFT code, 2 runs (37 to 54 atoms): 241 to 355 s each on 16 vCPUs (Intel Xeon).", "RPBE relaxation of a bulk crystal, in our DFT code (9 atoms): 13 s on 16 vCPUs (AMD EPYC).", "RPBE single point, in our DFT code, 2 runs (37 to 54 atoms): 193 to 313 s each on 16 vCPUs (Intel Xeon).", "PBEsol single point, in our DFT code (91 atoms): 15 s on one H100.", "RPBE single point, in our DFT code (91 atoms): 22 s on one H100.", "r²SCAN transmission in our DFT code, 3 runs (253 atoms): 123 to 139 s each on one H100.", "PBEsol transmission in our DFT code (253 atoms): 108 s on one H100.", "LAK transmission in our DFT code (253 atoms): 130 s on one H100."]}